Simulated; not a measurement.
{"formula": "C9H10N2O4", "space_group": "P-1", "property": "Bader charges", "method": {"name": "r²SCAN+rVV10, with Bader's analysis of the density", "program": "our DFT code", "known_error": "In our tests on over 100 crystals, our DFT code's and VASP's mean charges of an element differed by 0.01 e in the median, and by about 0.3 e at most, in perchlorates, where our DFT code's match a calculation with all the electrons."}, "notes": ["Sites are numbered by element in the order of the structure's list, and are given only where an element's atoms differ by 0.05 e or more.", "A Bader charge is not an oxidation state: in a salt it's usually smaller, and in an alloy it also counts how the atoms share the space.", "Our own script averages the atoms' charges, and gives any maximum of the density on a bond between two like atoms of a non-metal or metalloid to those atoms.", "The remaining notes are on the crystal's structure and ground state.", "In a crystal of molecules, the gap in r²SCAN+rVV10 was typically 35 to 45% narrower than by G₀W₀ in our tests."], "structure": {"cell": {"a": 3.845, "b": 8.389, "c": 13.551, "alpha": 89.21, "beta": 86.44, "gamma": 81.41}, "sites": [["C", "2i", 0.0038, 0.4584, 0.1644], ["C", "2i", 0.0344, 0.3647, 0.6946], ["C", "2i", 0.0991, 0.5148, 0.7336], ["C", "2i", 0.1041, 0.7495, 0.2461], ["C", "2i", 0.1434, 0.5719, 0.1075], ["C", "2i", 0.1899, 0.7214, 0.1465], ["C", "2i", 0.2902, 0.7822, 0.72], ["C", "2i", 0.3271, 0.8416, 0.0822], ["C", "2i", 0.435, 0.8846, 0.6392], ["H", "2i", 0.034, 0.6538, 0.8688], ["H", "2i", 0.0392, 0.8437, 0.7528], ["H", "2i", 0.1401, 0.8614, 0.2797], ["H", "2i", 0.2203, 0.5479, 0.0303], ["H", "2i", 0.2505, 0.9124, 0.5813], ["H", "2i", 0.3167, 0.6017, 0.6087], ["H", "2i", 0.3176, 0.176, 0.3951], ["H", "2i", 0.4698, 0.7611, 0.7801], ["H", "2i", 0.4608, 0.0538, 0.0762], ["H", "2i", 0.4814, 0.9981, 0.6705], ["O", "2i", 0.0194, 0.789, 0.4411], ["O", "2i", 0.2889, 0.4064, 0.5403], ["O", "2i", 0.3682, 0.9761, 0.126], ["O", "2i", 0.3977, 0.8176, 0.9925], ["N", "2i", 0.1052, 0.3244, 0.5919], ["N", "2i", 0.239, 0.6273, 0.6803]], "relaxed_in": "r²SCAN+rVV10", "starting_structure": "a measured one from the Crystallography Open Database"}, "values": {"mean_charges_e": {"C": 0.31, "H": 0.16, "O": -0.88, "N": -0.48}, "charges_of_unlike_sites_e": {"C1": -0.02, "C2": 0.29, "C3": 0.59, "C4": 0.01, "C5": -0.02, "C6": 0.02, "C7": 0.36, "C8": 1.62, "C9": -0.02, "H1": 0.09, "H2": 0.04, "H3": 0.12, "H4": 0.09, "H5": 0.06, "H6": 0.5, "H7": 0.05, "H8": 0.03, "H9": 0.66, "H10": 0.01, "O1": -0.49, "O2": -0.51, "O3": -1.24, "O4": -1.25, "N1": 0.32, "N2": -1.28}, "mean_basin_volumes_Å3": {"C": 8.9, "H": 5.0, "O": 16.2, "N": 10.0}}, "ground_state": {"method": "r²SCAN+rVV10", "program": "our DFT code", "energy_above_hull_meV_per_atom": 300, "magnetic_order": "none"}, "notes_on_the_results": {"notes": ["The remaining notes are on the crystal's structure and ground state.", "Its volume ends 5% smaller than in the measured structure from which it began. The calculation leaves out thermal and zero-point expansion."]}, "run_times": {"this_property": ["Our DFT code, r²SCAN+rVV10 single point with Bader charges (50 atoms, 96 k-points): 32 s on 16 vCPUs (Intel Xeon)."]}}